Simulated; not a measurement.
{"step": "Al(CH3)2Cl* → Al(CH3)2* + Cl*", "covered_by": "Cl*, 14 in the cell, or 10.0 a nm²", "face": "Al₃Ti(110)", "about": "Part of a network of reactions for the thermal atomic layer deposition of Al3Ti on itself. The slab was cut from the crystal at rev-vdW-DF2's lattice (a = 3.833, c = 8.610 Å), and is 8.1 Å thick, with its lowest 57% of atoms held and Al outermost. In rev-vdW-DF2 it had the lowest surface energy of 23 endings of 9 low-index faces that aren't polar, each in its smallest cell, at chemical potentials midway between those of the film's equilibria with its two neighbouring solids. In rev-vdW-DF2's tests of this slab with Cl, CO and an adatom, a finer k-mesh than the energies' moved an energy of adsorption by up to 0.03 eV (1.9%), a wider cell (where the site was the same) by 0.007 eV (0.5%), and more held layers by 0.07 eV (4.5%), where the percentages are of those energies' mean size.", "method": "Plane-wave PAW DFT in our DFT code. rev-vdW-DF2 made the structures and vibrations, from starts that learned potentials proposed, and r²SCAN+rVV10, optB88-vdW and RPBE are single points on those structures. optB88-vdW is close kin to rev-vdW-DF2, so their agreement shows little. RPBE has no dispersion, so it binds large fragments too weakly, to the slab and to each other. A star marks what is adsorbed. Energies are electronic, with no zero-point energy unless they say so. PET-MAD ran with D3 dispersion. The slab is Al66Ti18, with its lowest 48 atoms held, in a cell of 1.40 nm² by 25 Å, with a dipole correction. Its k-mesh is 2×2 shifted for structures and 3×3 shifted for energies, which are extrapolated from a Gaussian smearing of 0.2 eV. Each energy had a search for lower electronic states. rev-vdW-DF2's also tested for a magnet, and the other methods have spin only where it found one. In a bond or a structure the slab's atoms are marked (s) and the layer's (l), and z is from the slab's highest atom under the layer alone. Atoms count as bonded within 1.22 times the sum of their covalent radii plus 0.1 Å, and hollows of different stacking aren't told apart. Wavenumbers are with the slab held still, so by the reduced mass the stretch of a bond to one of its atoms is too low, by up to about half where that atom is much the lighter. The layer is held still too, so the stretch of a heavy atom's bond to one of its light atoms can be several times too low. The layer's copies are spectators, and whatever the equation names is added to them. Every structure has that same count, which stay whole on the slab but are arranged anew, and its energy is taken against the layer alone, as its own search arranged it, which needn't be the lowest way. What is added can squeeze the spectators into the rest of a small cell, which can cost more than on a wide face at this coverage. Only a metal atom that is added, bare or in a complex, may bond to spectators, and not if one of its ligands is their like. Any other bond to one counts as another species, and so as another step. Whether such a layer would form, or last at a process's temperature, isn't tested here. Each reactant and product is at its lowest found, in a cell of its own with the whole layer. But Al(CH3)2Cl* was sought by landing the free molecule, so a lower form may lie behind a barrier. A path may pass through such a form, and the values still count from the given one.", "the_layer_alone_in_rev-vdW-DF2": {"copies_by_their_bonds": {"Cl to 2 Al": 10, "Cl to 2 Al and 1 Ti": 4}, "it_rebuilds_the_face": "It moves atoms of the slab by up to about 1.5 Å."}, "search": "The learned potential PET-MAD began 18 scans and 40 guesses with the bonds half made, tried tops in 80 further arrangements of the spectators, and refined the lowest. DFT tried 3 of its lowest paths, and a lower one may exist. Moves between sites, of the spectators too, are taken to be faster than the step.", "known_errors": ["Against 15 barriers of small molecules on Ru, Rh, Ir and NiAl, derived from measurements (three are those of functionals that match molecular beams, one of them RPBE), the mean absolute error was 0.41 eV (46% of the mean size) in rev-vdW-DF2, 0.50 (55%) in r²SCAN+rVV10, 0.35 (39%) in optB88-vdW and 0.16 (18%) in RPBE. On average rev-vdW-DF2 put the 7 from the gas 0.56 eV (77%) too low, the 5 splittings on the surface 0.29 eV (31%) too low and the 3 recombinations 0.28 eV (22%) too high. In rev-vdW-DF2, 29 differences between them of over 0.2 eV (0.87 on average) were 58% off, and 86% had the right sign. So rev-vdW-DF2 missed our pass mark (0.2 eV and 25%, with differences under 50% off and 85% right in sign). RPBE met it. Trends between faces are barely tested. No measured case had a halogen, a precursor or a large ligand, or was on Mo or a silicide.", "In all 26 whole reactions that were checked against tabulated enthalpies (of metal halides, carbonyls and RuO₄), all four methods put the way from the gaseous precursor to the film too far uphill, by a mean 1.6 to 1.9 eV a molecule (47% to 57% of the mean size). Their spread doesn't show this error, and how it's shared among the steps is unknown.", "That check is of clean faces. Among spectators only two values were checked, water's binding among O on Ru and CO's barrier to burning among O on Rh (with 0.44 of a layer, against the measured 0.5), and the mean absolute error was 0.18 eV (20% of the mean size) in rev-vdW-DF2, 0.33 (37%) in r²SCAN+rVV10, 0.18 (21%) in optB88-vdW and 0.27 (30%) in RPBE. These are too few for a pass.", "A lower arrangement may exist. A fragment that is no step's reactant has seldom had such a start.", "Of 161 random states and tops on covered faces, a search twice as long from another seed found one lower by over 0.1 eV for 29 (18%), by 1.12 eV at most, and only a higher one for 25. It found one for 1 of the 2 that had none.", "In 14 random cases with no spin in the narrower cells, VASP's r²SCAN+rVV10 gave the saddles' heights over their two ends within 0.008 eV of this program's on average (1.0% of their mean size), and 0.04 eV at worst."], "outcome": "The top is a saddle that was converged on DFT's forces, with a negative curvature along its mode. DFT relaxations from its two sides gave the structures before and after it. Those could stop at 0.05 eV/Å, so either may be a shelf and no true minimum.", "top_above_the_free_molecule_eV": {"covered": {"rev-vdW-DF2": 2.45, "r²SCAN+rVV10": 2.64, "optB88-vdW": 2.54, "RPBE": 4.73, "range": "2.28 eV, 74% of their mean size (0.19 eV without RPBE)", "signs": "agree"}}, "rates": {"about": "By transition-state theory, at kT/h over the highest in free energy of the top and the two sides, with no tunnelling, diffusion or count of equivalent paths. Where two fragments meet, a constant is per site, and is to be multiplied by both coverages. The adsorbate's atoms vibrate harmonically on a rigid slab, with imaginary modes and those under 50 cm⁻¹ raised to that, which understates the entropy of what is loosely bound. They leave out the layer's own vibrations and the entropy of its arrangements. The products apart have no energy here, so no rise to them is counted.", "°C": [200, 300, 400], "from_the_gas": {"about": "Of an ideal gas that is trapped at every collision, and then either leaves or takes this step, on 15 sites a nm². It assumes a free way to where the path begins, which may be a ready hole in the layer, so the real chance may be orders of magnitude lower.", "collisions_per_site_and_s_at_10_Pa": [8400.0, 7600.0, 7000.0], "log10_chance_per_collision_if_the_way_in_is_free": {"rev-vdW-DF2": [-34.3, -29.5, -26.2], "r²SCAN+rVV10": [-36.4, -31.3, -27.6], "optB88-vdW": [-35.3, -30.3, -26.8], "RPBE": [-58.6, -49.6, -43.3], "range": [24.3, 20.1, 17.1], "range_without_RPBE": [2.1, 1.8, 1.4]}}}, "in_rev-vdW-DF2": {"apart": {"Al(CH3)2Cl*": "Al to 2 Al and 1 Ti; C to 1 Al; Cl to 1 Al"}, "along_the_path": {"before": {"eV_against_the_top_on_the_structures_mesh": -0.06, "parting_Al1–Cl10_Å": 2.41, "bonded": "Al to 2 Al and 1 Ti; C to 1 Al; Cl to 1 Al"}, "top": {"eV_against_the_top_on_the_structures_mesh": 0.0, "parting_Al1–Cl10_Å": 2.86, "bonded": "Al to 3 Al and 1 Ti; C to 1 Al; Cl to 1 Al"}, "after": {"eV_against_the_top_on_the_structures_mesh": -0.5, "parting_Al1–Cl10_Å": 3.83, "bonded": "Al to 3 Al and 1 Ti; C to 1 Al; Cl to 2 Al"}}, "at_the_top": {"bonds_to_the_slab_Å": {"Al1–Al(s)": [2.7, 2.94, 3.1], "Al1–Ti(s)": [2.83], "C2–Al(s)": [2.18], "Cl10–Al(s)": [2.39]}, "own_bonds_Å": {"Al1–C2": 2.26, "Al1–C6": 1.99}, "bader_charge_e": -0.96, "bader_charges_e": {"Al1": 1.24, "C2": -0.86, "C6": -0.68, "Cl10": -0.79}, "work_function_eV": {"the_layer_alone": 5.03, "with_it": 5.02}, "wavenumbers_cm-1": "75i 122 138 164 174 192 200 226 248 258 311 374 415 538 595 683 697 718 1182 1194 1388 1394 1406 1411 2909 2956 2963 3029 3033 3053", "to_the_nearest_spectators_Å": ["H7–Cl(l) 2.85", "Cl10–Cl(l) 3.01", "C2–Cl(l) 3.01"]}}, "notes": ["Al(CH3)2* is bonded to a spectator, which the reactant and the top weren't allowed to be. So the two sides aren't alike, and no energy or rate is taken from the products.", "The clean face's top is no saddle.", "Where a top lies below the reactants or the products, the barrier is only the rise to the higher of those.", "In rev-vdW-DF2, r²SCAN+rVV10, optB88-vdW, RPBE the reactant lies above the free molecule at this structure, so barriers and rates from that state mean little there."], "doubts": ["Some of these results are doubtful; see the notes after them."], "notes_on_the_results": {"doubts": ["Al(CH3)2Cl*, with the layer, moves an atom of the slab by about 1.86 Å, so it doesn't simply lie on the face as that was cut.", "In rev-vdW-DF2 4 of 5 starts of Al(CH3)2Cl* didn't stay as they were. The lowest of those moved an atom of the surface by 2.3 Å, 2.91 eV below the given state, which may be short-lived.", "In rev-vdW-DF2 3 of 4 starts of Al(CH3)2Cl* on the clean face didn't stay as they were. The lowest of those became Al(CH3)Cl* + CH3*, 0.35 eV below the given state, which may be short-lived.", "The top, with the layer, moves an atom of the slab by about 1.83 Å, so it doesn't simply lie on the face as that was cut.", "The top is taken against the reactant's rearranged layer too."]}, "run_times": ["a search for a fragment's layers with the learned potential PET-MAD (108 atoms): 3,457 s on 16 vCPUs (AMD EPYC).", "anneals by molecular dynamics, and relaxations with a learned potential, and not DFT (98 atoms): 117 s on one shared H100.", "relaxations with a learned potential, and not DFT (98 atoms): 2 s on one shared H100.", "rev-vdW-DF2 relaxation of a slab in our DFT code, 3 runs (98 atoms): 88 to 309 s each on 16 vCPUs (AMD EPYC, Intel Xeon).", "rev-vdW-DF2 single point on a slab in our DFT code, with a search for lower electronic states, 5 runs (98 to 108 atoms): 45 to 350 s each on 16 vCPUs (AMD EPYC, Intel Xeon).", "a search for a fragment's poses with the learned potential PET-MAD (94 atoms): 1,115 s on 16 vCPUs (Intel Xeon).", "a search for a step's saddles with the learned potential PET-MAD, 2 runs (94 to 108 atoms): 1,131 to 1,293 s each on 16 vCPUs (AMD EPYC, Intel Xeon).", "a search for a fragment's poses among spectators with the learned potential PET-MAD (108 atoms): 1,218 s on 16 vCPUs (AMD EPYC).", "rev-vdW-DF2 search for a saddle and its ends in our DFT code, with the learned potential PET-MAD choosing the steps (108 atoms): 1,535 s on 16 vCPUs (Intel Xeon).", "r²SCAN+rVV10 single point on a slab in our DFT code, with a search for lower electronic states, 3 runs (98 to 108 atoms): 134 to 179 s each on 16 vCPUs (AMD EPYC).", "optB88-vdW single point on a slab in our DFT code, with a search for lower electronic states, 3 runs (98 to 108 atoms): 58 to 70 s each on 16 vCPUs (AMD EPYC, Intel Xeon).", "RPBE single point on a slab in our DFT code, with a search for lower electronic states, 3 runs (98 to 108 atoms): 34 to 93 s each on 16 vCPUs (AMD EPYC, Intel Xeon).", "rev-vdW-DF2 force constants of an adsorbate by finite differences in our DFT code, 2 runs (108 atoms): 440 to 678 s each on 16 vCPUs (AMD EPYC, Intel Xeon)."]}